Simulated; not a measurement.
{"step": "CH3N(C)CH3* → N(CH3)2* + C*", "face": "NiAl(110)", "about": "Part of a network of reactions for the thermal atomic layer deposition of NiAl on itself. The slab was cut from the crystal at rev-vdW-DF2's lattice (a = 2.881 Å), and is 6.2 Å thick, with its lowest 50% of atoms held and Al and Ni outermost. In rev-vdW-DF2 it had the lowest surface energy of 8 endings of 5 low-index faces that aren't polar, each in its smallest cell, at chemical potentials midway between those of the film's equilibria with its two neighbouring solids. In rev-vdW-DF2's tests of this slab with Cl, CO and an adatom, a finer k-mesh than the energies' moved an energy of adsorption by up to 0.02 eV (1.2%), a wider cell (where the site was the same) by 0.01 eV (1.1%), and more held layers by 0.04 eV (2.9%), where the percentages are of those energies' mean size.", "method": "Plane-wave PAW DFT in our DFT code. rev-vdW-DF2 made the structures and vibrations, from starts that learned potentials proposed, and r²SCAN+rVV10, optB88-vdW and RPBE are single points on those structures. optB88-vdW is close kin to rev-vdW-DF2, so their agreement shows little, and RPBE has no dispersion, so it binds large fragments too weakly. A star marks what is adsorbed. Each fragment is alone in its cell on a clean face, where a film that grows is crowded and rough. Energies are electronic, with no zero-point energy unless they say so. The slab is Al32Ni32, with its lowest 32 atoms held, in a cell of 0.94 nm² by 22.5 Å, with a dipole correction. Its k-mesh is 2×2 shifted for structures and 3×3 for energies, which are extrapolated from a Gaussian smearing of 0.2 eV. Each energy had a search for lower electronic states. rev-vdW-DF2's also tested for a magnet, and the other methods have spin only where it found one. Wavenumbers are with the slab held still, so by the reduced mass the stretch of a bond to one of its atoms is too low, by up to about half where that atom is much the lighter. Reactants and products are each at their lowest found, and apart, from runs that aren't among those timed here. Atoms count as bonded within 1.22 times the sum of their covalent radii plus 0.1 Å, and hollows of different stacking aren't told apart.", "search": "The learned potential PET-MAD began 18 scans and 40 guesses with the bonds half made, and refined the lowest, which it also tried at 24 other places. Another learned potential climbed from 32 copies of the lowest tops. DFT tried 1 of the lowest paths, and a lower one may exist. Moves between sites and conformers are taken to be faster than the step. One calculator jumped between all these structures, which is the likely cause of any warning on its trajectory's energy.", "known_errors": ["Against 15 barriers of small molecules on Ru, Rh, Ir and NiAl, derived from measurements (three are those of functionals that match molecular beams, one of them RPBE), the mean absolute error was 0.41 eV (46% of the mean size) in rev-vdW-DF2, 0.50 (55%) in r²SCAN+rVV10, 0.35 (39%) in optB88-vdW and 0.16 (18%) in RPBE. On average rev-vdW-DF2 put the 7 from the gas 0.56 eV (77%) too low, the 5 splittings on the surface 0.29 eV (31%) too low and the 3 recombinations 0.28 eV (22%) too high. In rev-vdW-DF2, 29 differences between them of over 0.2 eV (0.87 on average) were 58% off, and 86% had the right sign. So rev-vdW-DF2 missed our pass mark (0.2 eV and 25%, with differences under 50% off and 85% right in sign). RPBE met it. Trends between faces are barely tested. No measured case had a halogen, a precursor or a large ligand, or was on Mo or a silicide.", "A random 162 steps were searched again on PET-MAD alone, about three times as hard and from another seed. In rev-vdW-DF2 its top was over 0.1 eV lower (about 14% of a typical barrier) in 24, and that much higher in 11. Only 10 of the lower ones were converged saddles that lead to the products, and those were at most 0.5 eV lower.", "As a test of the program alone, VASP made r²SCAN+rVV10 single points on the same structures for 1099 steps of smaller fragments without spin. Its barriers differed from our DFT code's by a mean 0.004 eV (0.6% of their mean size), and by at most 0.03."], "outcome": "The top is a saddle that was converged on DFT's forces, with a negative curvature along its mode. DFT relaxations from its two sides gave the structures before and after it. Those could stop at 0.05 eV/Å, so either may be a shelf and no true minimum.", "top_above_the_reactants_eV": {"rev-vdW-DF2": 0.93, "r²SCAN+rVV10": 1.01, "optB88-vdW": 0.82, "RPBE": 1.09, "range": "0.27 eV, 28% of their mean size (0.19 eV without RPBE)"}, "reaction_energy_eV": {"rev-vdW-DF2": 0.26, "r²SCAN+rVV10": 0.25, "optB88-vdW": 0.12, "RPBE": 0.56, "range": "0.44 eV, 148% of their mean size (0.14 eV without RPBE)", "signs": "agree"}, "rates": {"about": "By transition-state theory, at kT/h over the highest in free energy of the top and the two sides, with no tunnelling, diffusion or count of equivalent paths. Where two fragments meet, a constant is per site, and is to be multiplied by both coverages. The adsorbate's atoms vibrate harmonically on a rigid slab, with imaginary modes and those under 50 cm⁻¹ raised to that, which understates the entropy of what is loosely bound.", "°C": [200, 300, 400], "forward": {"rev-vdW-DF2_zero_point_change_to_the_top_eV": -0.06, "rev-vdW-DF2_prefactor_over_the_top_at_300_°C_per_s": "5.2e+11", "log10_rate_constant_per_s": {"rev-vdW-DF2": [2.4, 4.0, 5.2], "r²SCAN+rVV10": [1.6, 3.4, 4.6], "optB88-vdW": [3.6, 5.0, 6.0], "RPBE": [0.7, 2.6, 4.0], "range": [2.9, 2.4, 2.0], "range_without_RPBE": [2.0, 1.6, 1.4]}}, "backward": {"rev-vdW-DF2_zero_point_change_to_the_top_eV": -0.02, "rev-vdW-DF2_prefactor_over_the_top_at_300_°C_per_s": "7.8e+12", "log10_rate_constant_per_s": {"rev-vdW-DF2": [5.9, 7.2, 8.0], "r²SCAN+rVV10": [5.0, 6.4, 7.4], "optB88-vdW": [5.6, 6.9, 7.8], "RPBE": [7.4, 8.4, 9.0], "range": [2.4, 2.0, 1.6], "range_without_RPBE": [0.9, 0.8, 0.6]}}}, "in_rev-vdW-DF2": {"apart": {"CH3N(C)CH3*": "C to 2 Al and 2 Ni", "N(CH3)2*": "N to 2 Al", "C*": "C to 3 Al and 2 Ni"}, "along_the_path": {"before": {"eV_against_the_top_on_the_structures_mesh": -0.97, "parting_C1–N2_Å": 1.34, "bonded": "C to 2 Al and 2 Ni"}, "top": {"eV_against_the_top_on_the_structures_mesh": 0.0, "parting_C1–N2_Å": 2.18, "bonded": "C to 3 Al and 2 Ni; N to 1 Al"}, "after": {"eV_against_the_top_on_the_structures_mesh": -0.61, "parting_C1–N2_Å": 3.39, "bonded": "C to 3 Al and 2 Ni; N to 1 Al and 1 Ni"}}, "at_the_top": {"bonds_to_the_slab_Å": {"C1–Ni(s)": [1.85, 1.85], "C1–Al(s)": [2.05, 2.09, 2.49], "N2–Al(s)": [1.93]}, "own_bonds_Å": {"N2–C3": 1.45, "N2–C7": 1.45}, "bader_charge_e": -1.93, "bader_charges_e": {"C1": -1.47, "N2": -1.16, "C3": 0.33, "C7": 0.33}, "work_function_eV": {"clean": 4.89, "with_it": 4.23}, "d_band_centre_of_the_bonded_atoms_when_clean_eV": -1.53, "largest_move_of_a_slab_atom_Å": 0.37, "wavenumbers_cm-1": "179i 103 108 126 192 215 259 267 346 502 538 674 908 1016 1062 1096 1144 1204 1370 1388 1406 1419 1427 1436 2873 2879 2925 2930 2948 2951", "structure_Å": "C1 0.00 0.00 0.51; N2 1.15 -0.81 2.17; C3 1.74 0.24 2.98; H4 0.99 0.69 3.65; H5 2.57 -0.16 3.60; H6 2.14 1.04 2.34; C7 0.35 -1.72 2.98; H8 1.00 -2.37 3.59; H9 -0.27 -2.37 2.34; H10 -0.32 -1.16 3.65; Al(s) 0.06 -0.04 -1.98; Al(s) 1.70 -1.21 0.37; Al(s) -1.64 1.16 0.09; Ni(s) -1.00 -1.43 -0.10; Ni(s) 1.02 1.42 -0.10"}}, "run_times": ["a search for a fragment's poses with the learned potential PET-MAD (74 atoms): 478 s on 16 vCPUs (AMD EPYC).", "a search for a step's saddles with the learned potential PET-MAD (74 atoms): 713 s on 16 vCPUs (AMD EPYC).", "rev-vdW-DF2 search for a saddle and its ends in our DFT code, with the learned potential PET-MAD choosing the steps (74 atoms): 561 s on 16 vCPUs (AMD EPYC).", "rev-vdW-DF2 relaxation of a slab in our DFT code (64 atoms): 23 s on 16 vCPUs (AMD EPYC).", "rev-vdW-DF2 single point on a slab in our DFT code, with a search for lower electronic states, 3 runs (64 to 74 atoms): 11 to 211 s each on 16 vCPUs (AMD EPYC).", "r²SCAN+rVV10 single point on a slab in our DFT code, with a search for lower electronic states, 2 runs (64 to 74 atoms): 71 to 128 s each on 16 vCPUs (AMD EPYC).", "optB88-vdW single point on a slab in our DFT code, with a search for lower electronic states, 2 runs (64 to 74 atoms): 18 to 57 s each on 16 vCPUs (AMD EPYC).", "RPBE single point on a slab in our DFT code, with a search for lower electronic states, 2 runs (64 to 74 atoms): 17 to 36 s each on 16 vCPUs (AMD EPYC).", "searches for saddles and their ends with a learned potential, and not DFT (74 atoms): 32 s on one shared H100.", "rev-vdW-DF2 force constants of an adsorbate by finite differences in our DFT code, 2 runs (74 atoms): 465 to 565 s each on 16 vCPUs (AMD EPYC)."]}